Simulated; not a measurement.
{"formula": "NaCdBi", "space_group": "P6_3mc", "property": "plasma frequency and Fermi velocity", "method": {"name": "r²SCAN+rVV10", "program": "The DFT code and BoltzTraP2 26.3.1", "known_error": "In our tests on 28 metals, its plasma frequencies missed the measured ones by 13% in the median and were mostly too high, most of all in the magnets Fe and FeSn, at 1.7 and 2.6 times the measured."}, "caution": "Some of these results are doubtful; see the notes after them.", "structure": {"cell": {"a": 4.922, "c": 7.859}, "sites": [["Na", "2a", 0, 0, 0], ["Cd", "2b", "1/3", "2/3", 0.1852], ["Bi", "2b", "1/3", "2/3", 0.7959]], "relaxed_in": "r²SCAN+rVV10", "starting_structure": "a calculated one from the Open Quantum Materials Database"}, "values": {"plasma_frequency_eV": null, "rms_fermi_velocity_1e5_m_per_s": null, "resistivity_times_mean_free_path_1e-16_ohm_m2": null}, "ground_state": {"method": "r²SCAN+rVV10", "program": "dft", "energy_above_hull_meV_per_atom": 0, "magnetic_order": "none"}, "notes_on_the_results": {"notes": ["BoltzTraP2 interpolated the bands from 4437 irreducible k-points. The sums over the Fermi surface are at 300 K, without spin–orbit coupling. The plasma frequency is Drude's, unscreened. All electrons are taken to have one mean free path λ, which isn't calculated. Correlations that make electrons heavier are left out. The figures below failed a check, so they are only a guide, and aren't given as values.", "The plasma frequency is 0.51 eV in the ab plane and 0.45 along c, with a root mean square of 0.49. The root-mean-square velocity is 4.39 × 10⁵ m/s. On their own k-mesh, these sums have 0.013 states per eV and atom at the Fermi level.", "The resistivity times λ is 994 × 10⁻¹⁶ Ω m² in the ab plane and 933 along c, with a harmonic mean of 972.", "With under 0.02 states per eV and atom at the Fermi level the sums are unsure, since the k-meshes may miss or misjudge such small pockets of carriers.", "The remaining notes are on the crystal's structure and ground state.", "An estimate puts this formula's other structure higher. It rests on a stored DFT result in the DFT code's r²SCAN, shifted by a fit to the scale of the DFT code's r²SCAN+rVV10. Only the shift depends on a structure that a learned potential relaxed.", "The ground state's bands, in r²SCAN+rVV10, touch or overlap only slightly, and that functional can close a real gap."]}, "run_times": {"this_property": ["r²SCAN+rVV10 single point with band energies, 2 runs (6 atoms, 320 k-points): 25 s (bands at 56 k-points) and 27 s (bands at 120 k-points) on 4 vCPUs (Intel Xeon).", "r²SCAN+rVV10 single point with band energies, 10 runs (6 atoms, 320 k-points): from 7 s (bands at 280 k-points) to 69 s (bands at 2,218 k-points) on 16 vCPUs (Intel Xeon), summing to 4.2 min.", "BoltzTraP2, band interpolation and Boltzmann transport, 5 runs (6 atoms, 4 bands): from 3 s (56 irreducible k-points) to 20 s (1,596 irreducible k-points) on 4 vCPUs (Intel Xeon), summing to 35 s.", "BoltzTraP2, band interpolation and Boltzmann transport (6 atoms, 4 bands, 4,437 irreducible k-points): 2.1 min on 32 vCPUs (AMD EPYC).", "Together these used 2.4 vCPU-hours."]}}